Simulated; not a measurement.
{"formula": "Y2RhAgAl4", "space_group": "Amm2", "property": "optical response and colour of a metal", "method": {"name": "r²SCAN", "program": "dft", "known_error": "In our tests on 21 metals, its reflectance near 633 nm missed the measured one by 4 percentage points in the median, but by 19 to 28 in copper, TiN and AuAl₂, and in an earlier test by 38 in VN."}, "notes": ["The spectrum is that of independent particles, without local fields or spin–orbit coupling. The free electrons' damping isn't calculated, but taken as 0.1 eV. The transitions between bands are smeared by 0.1 eV, and their lifetimes, which would smooth peaks and dips, are left out.", "A reflectance is a flat surface's at normal incidence, and the colour is that of its mirror reflection in daylight. They and ε are means over polarisations. The film is free-standing and has that mean ε, and the sunlight is AM1.5G. The sphere is far smaller than the wavelength, and a value for a range is a mean over photon energy.", "The lowest plasmon is taken as the first energy at which ε₁ rises through zero with an ε₂ under 2, or under 5 if that zero is sharp. The strongest peak of energy loss can lie far higher. Over 8 eV ε₁ often grazes zero, so the plasmon can be many eV wide, and another zero could have counted. Its energy hasn't been tested against measurement."], "structure": {"cell": {"a": 6.944, "b": 4.288, "c": 10.334}, "sites": [["Y", "2a", 0, 0, 0], ["Y", "2b", 0.5, 0, 0.1416], ["Rh", "2a", 0, 0, 0.2779], ["Ag", "2b", 0.5, 0, 0.8581], ["Al", "4c", 0.189, 0, 0.713], ["Al", "4c", 0.2975, 0, 0.4244]], "relaxed_in": "r²SCAN", "starting_structure": "a calculated one from the Open Quantum Materials Database"}, "values": {"unscreened_plasma_energy_of_free_electrons_eV": 3.58, "least_unscreened_plasma_energy_over_polarisations_eV": 2.56, "polarisation_of_plasmon_and_onset": "along b", "lowest_plasmon_eV": 14.23, "interband_onset_eV": null, "reflectance_percent": {"450 nm": 48, "550 nm": 52, "633 nm": 56, "650 nm": 58}, "permittivity_at_633_nm": {"ε1": -3.2, "ε2": 19}, "interband_ε2": {"0.5 eV": 47, "0.75 eV": 29, "1 eV": 22, "1.25 eV": 28, "1.5 eV": 27, "2 eV": 18, "3 eV": 12, "5 eV": 9.1}, "plasmonic_quality_−ε1/ε2_at_633_nm": 0.17, "colour_CIELAB": {"L*": 77, "a*": 1, "b*": 5, "C*": 5}, "sunlight_absorbed_by_an_opaque_piece_percent": 44, "daylight_through_a_10_nm_film_percent": 27, "width_of_hyperbolic_range_eV": 0.0, "absorption_of_a_small_sphere_in_water_um2_per_um3": {"400 to 700 nm": 17, "700 to 1350 nm": 5.1}, "mean_interband_ε2_from_800_to_2500_nm": 28}, "ground_state": {"method": "r²SCAN", "program": "dft", "energy_above_hull_meV_per_atom": 56, "magnetic_order": "none"}, "notes_on_the_results": {"notes": ["The free electrons' plasma energy is 3.58 eV (2.6 along a, 4.6 along b and 3.3 along c). The plasmon is given for light polarised along b, where the crystal conducts best. That polarisation's ε₁ first rises through zero at 1.28 eV, but with an ε₂ of 21 that is too damped to count as a plasmon. The lowest zero that is sharp, or has little loss, is the plasmon at 14.23 eV.", "For light polarised along b, the ε₂ of the transitions between bands is already over 1 at 0.3 eV, the lowest energy that is looked at, so no onset is given. A clear window, in which it stays under 1 just above the plasmon, is looked for only where the plasmon lies under 5 eV.", "At 633 nm, by axis, ε is −4.6 + 20i along a, −5.7 + 16i along b and 0.69 + 20i along c. Depending on the polarisation, it reflects 58% along a, 58% along b and 53% along c, a contrast of 6 points by the unrounded values.", "The absorption of a small sphere of it in water has no strong, clear peak between 0.5 and 5 eV, but rises to 58 μm² per μm³ by 5 eV. The sphere's plasmon needs ε₁ near −3.5 and a small ε₂.", "From 2.27 eV to 4.38 eV, ε₁ is negative for one polarisation and positive for another, and that is the widest of several such stretches. But to count as hyperbolic it has to be larger in size than ε₂ in both, and no such range is 0.05 eV wide. Within that stretch it comes nearest at 3.00 eV, where ε is −1.7 + 15i along a, 3.1 + 8.7i along b and −3.9 + 11i along c."]}, "run_times": {"this_property": ["r²SCAN single point with independent-particle optics (8 atoms, 480 k-points, 240-point k-mesh for the optics, 96 bands, k·p interpolation between the k-points): 75 s on 4 vCPUs (AMD EPYC)."]}}